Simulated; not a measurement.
{"formula": "LiV4O10", "space_group": "P1", "property": "magnetic ground state among collinear orders", "method": {"name": "r²SCAN+U (U = 1 eV on V)", "program": "dft", "known_error": "On oxides and halides with a U in our tests, it told rightly whether a magnet has a net moment or is an antiferromagnet in 158 of 184, missed measured ordered moments by 0.3 μB on average, and gave an order to 10 of 11 that really have none. Its competing phases and elements may have used any of our builds. Put on one zero, their energies agreed within 0.13 meV per atom in nine of ten, but about one magnetic run in fifty ended in another state."}, "notes": ["The moments are spins alone, and a site's is that within a sphere whose radius is about 0.4 of its atom's shortest bond.", "A label such as V2 counts that element's sites, in the structure's order.", "A U can give moments to a compound with one d electron that really has none, as it does the metal SrVO₃, and VO₂, whose ions really pair."], "caution": "Some of these results are doubtful; see the notes after them.", "structure": {"cell": {"a": 5.608, "b": 6.65, "c": 7.168, "alpha": 78.68, "beta": 54.94, "gamma": 73.75}, "sites": [["Li", "1a", 0, 0, 0], ["V", "1a", 0.3613, 0.2449, 0.4671], ["V", "1a", 0.5949, 0.6916, 0.584], ["V", "1a", 0.717, 0.1366, 0.682], ["V", "1a", 1.2488, 0.7918, 0.3688], ["O", "1a", 0.254, 0.5166, 0.4247], ["O", "1a", 0.245, 0.7586, 0.7783], ["O", "1a", 0.3274, 0.1839, 0.7245], ["O", "1a", 0.6096, 0.7613, 0.3252], ["O", "1a", 0.7148, 0.1753, 0.2849], ["O", "1a", 0.711, 0.4306, 0.6027], ["O", "1a", 0.8172, 0.8434, 0.5878], ["O", "1a", 0.6883, 0.1089, 0.9194], ["O", "1a", 1.1552, 0.0853, 0.458], ["O", "1a", 1.2808, 0.8384, 0.1311]], "relaxed_in": "r²SCAN+U (U = 1 eV on V)", "starting_structure": "a calculated one from the Materials Project"}, "values": {"magnetic_order": "antiferromagnetic", "kind_of_order_is_decided_in_this_method": false, "net_moment_μB_per_formula_unit": 0.0, "site_moments_μB": {"V2": [0.04, -0.04], "V3": [0.66, -0.66], "O8": [0.1, -0.1]}, "list_of_orders": [{"order": "the ground state's order (spins opposed in all of the V3–V3 pairs at 5.61 Å, none at 6.05 Å and none at 6.65 Å)", "energy_meV_per_magnetic_atom": -0.6}, {"order": "spins opposed in all of the V3–V3 pairs at 5.61 Å, all at 6.05 Å and none at 6.65 Å", "energy_meV_per_magnetic_atom": -0.5}, {"order": "spins opposed in all of the V3–V3 pairs at 5.61 Å, none at 6.05 Å and all at 6.65 Å", "energy_meV_per_magnetic_atom": -0.2}, {"order": "spins opposed in all of the V3–V3 pairs at 5.61 Å, all at 6.05 Å and all at 6.65 Å", "energy_meV_per_magnetic_atom": -0.2}, {"order": "parallel spins", "energy_meV_per_magnetic_atom": 0}]}, "ground_state": {"method": "r²SCAN+U", "program": "dft", "energy_above_hull_meV_per_atom": 50}, "notes_on_the_results": {"notes": ["By their coarse meshes of k-points, the list's energies can be several meV off.", "The lowest orders that were compared lie within 1 meV per magnetic atom of each other, so in this method the crystal would order only below about 10 K, if at all, unless other pairs of spins couple more strongly.", "The crystal's relaxation moved far from the starting structure.", "The magnetic order is undecided, since the lowest states are too close to rank with confidence. One of them has a net moment of 1.0 μB per formula unit, and the values are for another. Spins are opposed in all of the V3–V3 pairs at 5.61 Å and in none at 6.05 Å. The spins form alternating (101) layers, 5.2 Å apart.", "This is the lowest state found from 13 collinear starts. The list's distances and energies, per magnetic atom, are from rougher runs with fewer k-points, on the structure relaxed from parallel spins. With the full k-points, and relaxed only where that promised a gain, this state lies 0.6 meV per magnetic atom below parallel spins. Relaxing this order promised next to no gain, so its structure is the one to which the parallel start relaxed. The gap depends on the order: in r²SCAN+U and on the same k-points, another state, with a net moment of 1.0 μB per formula unit, has a gap that is 0.11 eV narrower. The list leaves out further states, from 0.0 up. The atoms that count as magnetic here are 1/4 of the V.", "The electrons with a U may settle in several states, and this is the lowest that a search found in this cell."]}}